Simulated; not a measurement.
{"formula": "BaMnPoO6", "space_group": "P312", "property": "electric field gradients and quadrupole couplings", "method": {"name": "r²SCAN", "program": "dft", "known_error": "In our tests on 74 crystals, none a known magnet or with a U, 83 quadrupole couplings lay typically 10% from the measured ones, but small ones can be far off, and in four salts with nearly degenerate d orbitals Fe's Mössbauer splittings were mostly 1.6 to 3 times too large."}, "notes": ["The gradients are for atoms at rest. Vzz is the tensor's principal value of largest size. A coupling is the size of eQVzz/h, for the isotope's tabulated quadrupole moment Q (Stone, IAEA, INDC(NDS)-0833, 2021).", "Spin–orbit coupling is left out, which can move the gradients at and beside Po. In our tests it moved some heavy elements' by next to nothing, and Bi's in Bi₂Se₃ by over half.", "We haven't compared a gradient at Po with measurement, so the known error doesn't cover it.", "The gradients are those of the magnetic state, whose order, uneven filling of the orbitals or slight distortion can give a site a gradient or an asymmetry that the structure's symmetry forbids. Where it makes a site's atoms differ, the largest is given. An NQR line leaves out the hyperfine field of that order, which would split it.", "The remaining notes are on the crystal's structure and ground state.", "Nearly all the compounds of Po from which the hull is built are copies of like elements' compounds, so a missing competing phase is likelier than usual.", "r²SCAN can choose the wrong magnetic order, or give one to a crystal that really has none."], "caution": "Some of these results are doubtful; see the notes after them.", "values": {"sites": {"Ba": {"Vzz_1e21_V_per_m2": -12.5, "asymmetry": 0.0, "isotope": "137Ba", "quadrupole_coupling_size_MHz": 71.2, "highest_NQR_line_MHz": 35.6}, "Mn": {"Vzz_1e21_V_per_m2": 0.5, "asymmetry": 0.13, "Vzz_axis": "along c", "isotope": "55Mn", "quadrupole_coupling_size_MHz": 4.0, "highest_NQR_line_MHz": 1.2}, "Po": {"Vzz_1e21_V_per_m2": 9.78, "asymmetry": 0.05}, "O": {"Vzz_1e21_V_per_m2": 9.78, "asymmetry": 0.85, "isotope": "17O", "quadrupole_coupling_size_MHz": 6.05, "highest_NQR_line_MHz": 1.64}}}, "structure": {"cell": {"a": 5.254, "c": 5.813}, "sites": [["Ba", "1a", 0, 0, 0], ["Mn", "1d", "1/3", "2/3", 0.5], ["Po", "1f", "2/3", "1/3", 0.5], ["O", "6l", 0.0211, 0.3944, 0.6916]], "relaxed_in": "r²SCAN", "starting_structure": "a guess, made by putting other elements into another crystal's structure, with its cell estimated from like compounds, by learned potentials and a fit to DFT's volumes"}, "ground_state": {"method": "r²SCAN", "program": "dft", "energy_above_hull_meV_per_atom": 47, "magnetic_order": "antiferromagnetic"}, "notes_on_the_results": {"notes": ["By Löwdin's projections, Mn's d orbitals hold 5.00 electrons, and dxy + dx²−y² − (dxz + dyz)/2 − dz² is +0.05, with z along the axis of Vzz. These counts move charge from anions to cations, so they compare only between sites with like neighbours, and to about 0.03 electron. A positive imbalance makes Vzz more positive, but uneven p orbitals, which aren't counted, often outweigh it.", "Where the asymmetry is near 1, Vzz's sign and axis say little.", "The remaining notes are on the crystal's structure and ground state.", "A non-collinear magnetic order, of which none was calculated, is likely to be lower.", "Without a U, the gap in r²SCAN of a compound with moments on an open d shell can be several times too narrow."]}, "run_times": {"this_property": ["r²SCAN single point with electric field gradients (18 atoms, 192 k-points, spin-polarised): 57 s on 16 vCPUs (Intel Xeon).", "r²SCAN single point (18 atoms, 192 k-points, spin-polarised): 26 s on 16 vCPUs (AMD EPYC).", "Together these used 22 vCPU-minutes."]}}